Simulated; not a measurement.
{"series": "Core levels after adsorption of the compounds SiX4 on bare C54-TiSi₂(001)", "what_changes": "the ligands", "about": "These values are gathered from the members' own records, and the series may have further members that aren't given here. A pair of members is compared in the methods that have both. The methods disagree on it if two put it in opposite orders, each by more than any stated margin, and it's otherwise too close to tell if one is within that margin. Signs are counted likewise. A percentage is null where the mean size is within the margin. Agreement between methods doesn't show that they're right.", "quantities": [{"quantity": "Si 2p3/2 binding energy from the Fermi level, in eV", "methods_and_checks": ["Plane-wave PAW DFT in VASP 6.6.1, as the difference of total energies with and without a core hole, corrected on a surface for the hole's periodic images. Each functional takes the same structure, which r²SCAN+rVV10 in our DFT code relaxed, mostly from a learned potential's proposal. Each element's binding energies are tied to one measured line, so the functionals' agreement on their size shows little, and it's their changes between members that test them. The runs have a frozen core, and on our test molecules r²SCAN's 2p shifts of Al, Si, P and S were on average 6 to 7% larger than all-electron PySCF's, by up to 0.6 eV, and some metals' were off by as large a share or more. A small shift whose initial- and final-state parts nearly cancel can be off by a larger one. A member with unlike atoms of an element gives the sort that its note names. Unless the quantity names an element, that atom can be of another element from one member to the next, as the one that binds comes first. Outside metals each face has its own zero, its vacuum level, so a change of binding energy between faces includes that of their potentials, and spectra wouldn't show it as it stands. Members can differ in their site and coverage, and their own records have the known errors."], "members": [{"member": "SiH4", "note": "2p3/2 of Si in SiH4, bonded to 4 H, and to Ti of the surface; its sort is unchecked against measurements", "r²SCAN": 99.92, "RPBE": 99.94, "PBEsol": 99.96}, {"member": "SiF4", "note": "2p3/2 of Si in SiF4, bonded to 4 F, and to Si of the surface; its sort is unchecked against measurements", "r²SCAN": 102.87, "RPBE": 102.69, "PBEsol": 102.65}, {"member": "SiCl4", "note": "2p3/2 of Si in SiCl4, bonded to 4 Cl; its sort is unchecked against measurements", "r²SCAN": 103.51, "RPBE": 103.17, "PBEsol": 103.19}, {"member": "Si(OEt)4", "note": "2p3/2 of Si in Si(OEt)4, bonded to 4 O, and to Si of the surface; its sort is unchecked against measurements", "r²SCAN": 101.64, "RPBE": 101.56, "PBEsol": 101.53}], "agreement": {"margin": 0.1, "all methods": {"on_each_member's_sign": {"agree": 4, "disagree": 0}, "on_each_pair's_order": {"agree": 6, "disagree": 0}}, "RPBE against r²SCAN": {"on_each_member's_sign": {"agree": 4, "disagree": 0}, "on_each_pair's_order": {"agree": 6, "disagree": 0}, "mean_difference": -0.145, "mean_absolute_difference_as_percent_of_the_mean_size": 0.2, "mean_absolute_difference_in_changes_between_members_as_percent_of_their_mean_size": 9.8}, "PBEsol against r²SCAN": {"on_each_member's_sign": {"agree": 4, "disagree": 0}, "on_each_pair's_order": {"agree": 6, "disagree": 0}, "mean_difference": -0.153, "mean_absolute_difference_as_percent_of_the_mean_size": 0.2, "mean_absolute_difference_in_changes_between_members_as_percent_of_their_mean_size": 9.9}}}, {"quantity": "shift of the named atom's line from the free molecule's, in eV", "methods_and_checks": ["Plane-wave PAW DFT in VASP 6.6.1, as the difference of total energies with and without a core hole, corrected on a surface for the hole's periodic images. Each functional takes the same structure, which r²SCAN+rVV10 in our DFT code relaxed, mostly from a learned potential's proposal. Each element's binding energies are tied to one measured line, so the functionals' agreement on their size shows little, and it's their changes between members that test them. The runs have a frozen core, and on our test molecules r²SCAN's 2p shifts of Al, Si, P and S were on average 6 to 7% larger than all-electron PySCF's, by up to 0.6 eV, and some metals' were off by as large a share or more. A small shift whose initial- and final-state parts nearly cancel can be off by a larger one. A member with unlike atoms of an element gives the sort that its note names. Unless the quantity names an element, that atom can be of another element from one member to the next, as the one that binds comes first. Outside metals each face has its own zero, its vacuum level, so a change of binding energy between faces includes that of their potentials, and spectra wouldn't show it as it stands. Members can differ in their site and coverage, and their own records have the known errors."], "members": [{"member": "SiH4", "note": "2p3/2 of Si in SiH4, bonded to 4 H, and to Ti of the surface; counted from free SiH4's Si bonded to 4 H; its sort is unchecked against measurements", "r²SCAN": -3.42, "RPBE": -3.5, "PBEsol": -3.29}, {"member": "SiF4", "note": "2p3/2 of Si in SiF4, bonded to 4 F, and to Si of the surface; counted from free SiF4's Si bonded to 4 F; its sort is unchecked against measurements", "r²SCAN": -5.25, "RPBE": -5.19, "PBEsol": -5.1}, {"member": "SiCl4", "note": "2p3/2 of Si in SiCl4, bonded to 4 Cl; counted from free SiCl4's Si bonded to 4 Cl; its sort is unchecked against measurements", "r²SCAN": -2.93, "RPBE": -3.08, "PBEsol": -2.95}, {"member": "Si(OEt)4", "note": "2p3/2 of Si in Si(OEt)4, bonded to 4 O, and to Si of the surface; counted from free Si(OEt)4's Si bonded to 4 O; its sort is unchecked against measurements", "r²SCAN": -2.1, "RPBE": -2.09, "PBEsol": -1.98}], "agreement": {"margin": 0.1, "all methods": {"on_each_member's_sign": {"agree": 4, "disagree": 0}, "on_each_pair's_order": {"agree": 6, "disagree": 0}}, "RPBE against r²SCAN": {"on_each_member's_sign": {"agree": 4, "disagree": 0}, "on_each_pair's_order": {"agree": 6, "disagree": 0}, "mean_difference": -0.04, "mean_absolute_difference_as_percent_of_the_mean_size": 2.2, "mean_absolute_difference_in_changes_between_members_as_percent_of_their_mean_size": 7.2}, "PBEsol against r²SCAN": {"on_each_member's_sign": {"agree": 4, "disagree": 0}, "on_each_pair's_order": {"agree": 6, "disagree": 0}, "mean_difference": 0.095, "mean_absolute_difference_as_percent_of_the_mean_size": 3.1, "mean_absolute_difference_in_changes_between_members_as_percent_of_their_mean_size": 5.2}}}, {"quantity": "shift from the substrate's own line, of a surface atom that the species has changed, in eV", "methods_and_checks": ["Plane-wave PAW DFT in VASP 6.6.1, as the difference of total energies with and without a core hole, corrected on a surface for the hole's periodic images. Each functional takes the same structure, which r²SCAN+rVV10 in our DFT code relaxed, mostly from a learned potential's proposal. Each element's binding energies are tied to one measured line, so the functionals' agreement on their size shows little, and it's their changes between members that test them. The runs have a frozen core, and on our test molecules r²SCAN's 2p shifts of Al, Si, P and S were on average 6 to 7% larger than all-electron PySCF's, by up to 0.6 eV, and some metals' were off by as large a share or more. A small shift whose initial- and final-state parts nearly cancel can be off by a larger one. A member with unlike atoms of an element gives the sort that its note names. Unless the quantity names an element, that atom can be of another element from one member to the next, as the one that binds comes first. Outside metals each face has its own zero, its vacuum level, so a change of binding energy between faces includes that of their potentials, and spectra wouldn't show it as it stands. Members can differ in their site and coverage, and their own records have the known errors."], "members": [{"member": "SiH4", "note": "2p3/2 of surface Ti bonded to H and 7 Si, and to Si of the species; its sort is unchecked against measurements", "r²SCAN": 0.54, "RPBE": 0.49, "PBEsol": 0.47}, {"member": "SiF4", "note": "2p3/2 of surface Ti bonded to 7 Si, and to F of the species; its sort is unchecked against measurements", "r²SCAN": 0.77, "RPBE": 0.72, "PBEsol": 0.73}, {"member": "SiCl4", "note": "2p3/2 of surface Ti bonded to 8 Si, and to Cl of the species; its sort is unchecked against measurements", "r²SCAN": 0.46, "RPBE": 0.42, "PBEsol": 0.43}, {"member": "Si(OEt)4", "note": "2p3/2 of surface Ti bonded to 8 Si, and to O of the species; its sort is unchecked against measurements", "r²SCAN": 0.85, "RPBE": 0.78, "PBEsol": 0.78}], "agreement": {"margin": 0.1, "all methods": {"on_each_member's_sign": {"agree": 4, "disagree": 0}, "on_each_pair's_order": {"agree": 4, "disagree": 0, "too_close_to_tell": 2}}, "RPBE against r²SCAN": {"on_each_member's_sign": {"agree": 4, "disagree": 0}, "on_each_pair's_order": {"agree": 4, "disagree": 0, "too_close_to_tell": 2}, "mean_difference": -0.0525, "mean_absolute_difference_as_percent_of_the_mean_size": 8.0, "mean_absolute_difference_in_changes_between_members_as_percent_of_their_mean_size": 6.4}, "PBEsol against r²SCAN": {"on_each_member's_sign": {"agree": 4, "disagree": 0}, "on_each_pair's_order": {"agree": 4, "disagree": 0, "too_close_to_tell": 2}, "mean_difference": -0.0525, "mean_absolute_difference_as_percent_of_the_mean_size": 8.0, "mean_absolute_difference_in_changes_between_members_as_percent_of_their_mean_size": 10.7}}}]}